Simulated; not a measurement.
{"formula": "MoGe2", "space_group": "P6_222", "property": "electric field gradients and quadrupole couplings", "method": {"name": "r²SCAN", "program": "dft", "known_error": "In our tests on 74 crystals, 83 quadrupole couplings of various elements lay typically 10% from the measured ones, and within 25% four times in five, though small ones can be far off."}, "notes": ["The gradients are for atoms at rest. Vzz is the tensor's principal value of largest size. A coupling is the size of eQVzz/h, for the isotope's tabulated quadrupole moment Q (Stone, IAEA, INDC(NDS)-0833, 2021)."], "caution": "Some of these results are doubtful; see the notes after them.", "structure": {"cell": {"a": 4.805, "c": 6.767}, "sites": [["Mo", "3c", 0.5, 0, 0], ["Ge", "6i", 0.1665, 0.333, 0]], "relaxed_in": "r²SCAN", "starting_structure": "a calculated one from the Alexandria database"}, "values": {"sites": {"Mo": {"Vzz_1e21_V_per_m2": -0.32, "asymmetry": 0.79, "isotope": "95Mo", "quadrupole_coupling_size_MHz": 0.17, "highest_NQR_line_MHz": 0.047}, "Ge": {"Vzz_1e21_V_per_m2": -6.08, "asymmetry": 0.86, "Vzz_axis": "at 19° to its shortest bond (to Mo)", "isotope": "73Ge", "quadrupole_coupling_size_MHz": 28.8, "highest_NQR_line_MHz": 4.5}}}, "ground_state": {"method": "r²SCAN", "program": "dft", "energy_above_hull_meV_per_atom": 93, "magnetic_order": "none"}, "notes_on_the_results": {"notes": ["By Löwdin's projections, Ge's p orbital along the axis of Vzz holds 0.95 electrons, and the two across it 0.86 each on average. These counts move charge from anions to cations, so they compare only between sites with like neighbours, and to about 0.03 electron. In our tests an imbalance of under 0.2 electron followed the gradient poorly.", "At Mo, a coarser mesh of k-points may change the gradient by up to a quarter, or by 0.04 × 10²¹ V/m² where it is small.", "Where the asymmetry is near 1, Vzz's sign and axis say little.", "The remaining notes are on the crystal's structure and ground state.", "The crystal lies 93 meV per atom above another structure of this formula, a measured one (COD 1528384) in space group Pnma.", "The ground state's bands, in r²SCAN, touch or overlap only slightly, and that functional can close a real gap."]}, "run_times": {"this_property": ["r²SCAN single point with electric field gradients (9 atoms, 3,468 k-points): 18 s on 16 vCPUs (AMD EPYC).", "r²SCAN single point with electric field gradients (9 atoms, 1,690 k-points): 37 s on 4 vCPUs (AMD EPYC).", "r²SCAN single point (9 atoms, 800 k-points): 30 s on 4 vCPUs (AMD EPYC).", "Together these used 9.3 vCPU-minutes."]}}